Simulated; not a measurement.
{"formula": "CaAl2S4", "space_group": "Pnma", "property": "spin–orbit splittings at the band edges", "method": {"name": "r²SCAN with spin–orbit coupling", "program": "dft", "known_error": "In our tests on 11 semiconductors with no atom heavier than tellurium, r²SCAN's split-off energies were typically 5% under the measured ones (in Carrier and Wei, arXiv:cond-mat/0403409), while its gaps are usually too narrow, and its spin splittings have had only one test against measurement (Sakano et al., arXiv:1205.3005)."}, "notes": ["The bands, and so the gap, were made self-consistent with spin–orbit coupling, with no atom moved.", "The crystal has an inversion, which with time reversal keeps every level twofold, so no band's spins are split.", "The remaining notes are on the crystal's structure and ground state.", "The gap in r²SCAN is typically 20 to 30% too narrow, by our tests."], "caution": "The crystal's structure or ground state is in some doubt; see the notes after the results.", "values": {"r²SCAN_gap_without_the_coupling_eV": 3.36, "r²SCAN_gap_with_the_coupling_eV": 3.36, "valence_top_at": "Γ", "conduction_bottom_at": "Γ", "valence_spin_splitting_meV": 0, "valence_spin_splitting_coefficient_α_eV_Å": 0, "conduction_spin_splitting_meV": 0, "conduction_spin_splitting_coefficient_α_eV_Å": 0}, "measured": ["Measured on CaAl2S4 (Fddd): band gap 4.83 eV (single crystal, 13 K, optical absorption).", "Measured on CaAl2S4 (Fddd): optical gap 4.83 eV (at 13 K, by optical absorption, on a single crystal)."], "structure": {"cell": {"a": 13.52, "b": 7.402, "c": 6.031}, "sites": [["Ca", "4c", 0.2368, 0.25, 0.4981], ["Al", "4a", 0, 0, 0], ["Al", "4c", 0.4261, 0.25, 0.0925], ["S", "4c", 0.0702, 0.25, 0.2132], ["S", "4c", 0.4217, 0.25, 0.7218], ["S", "8d", 0.142, 0.508, 0.7565]], "relaxed_in": "r²SCAN", "starting_structure": "a guess, made by putting other elements into another crystal's structure, and relaxing or resizing it with learned potentials"}, "ground_state": {"method": "r²SCAN", "program": "dft", "energy_above_hull_meV_per_atom": 29, "magnetic_order": "none"}, "notes_on_the_results": {"notes": ["Without the coupling, the conduction edge at Γ has three levels within 54 meV. With it, the second pair of levels there lies 11 meV higher than the first, and the third 54 meV higher. The closest fit to one threefold level has a split-off energy of 3.3 meV. That doesn't count as a value, since unrelated levels can fit so small an energy by chance.", "Without the coupling, the valence edge isn't a threefold level that lies clear of the other bands, so it gets no split-off energy.", "The remaining notes are on the crystal's structure and ground state.", "The crystal lies 29 meV per atom above another structure of this formula, one from the Materials Project in space group Fddd."]}, "run_times": {"this_property": ["r²SCAN+SOC single point with band energies (28 atoms, 18 k-points, with a search for the band edges over many further k-points): 30 s on 16 vCPUs (AMD EPYC)."]}}